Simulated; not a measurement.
{"property": "capture of carriers at a defect's level", "host": "bixbyite In₂O₃", "formula": "In2O3", "space_group": "Ia-3", "defect": "Ga on a site of In next to an interstitial F", "symbol": "Ga_In–F_i", "level": "(0/-1)", "lies_on": "site 1 of In's 2 kinds (6 O at a mean 2.18 Å in the crystal)", "series": ["Capture at the levels of Ga_In–F_i in bixbyite In₂O₃", "Capture at the (0/-1) level of Ga_In in bixbyite In₂O₃, alone and with a neighbouring defect", "Capture at the (0/-1) level of F_i in bixbyite In₂O₃, alone and with a neighbouring defect"], "method": "Every value is calculated by DFT, and not measured, in our plane-wave PAW DFT code. Each is under its method's name: the screened hybrid HSE06; DD-r²SCAN, which is r²SCAN with a share of 1/ε∞ = 0.232 of unscreened exact exchange; the middle-range hybrid HISS; or plain r²SCAN, whose gap is too narrow. The cell has 160 sites, on r²SCAN's lattice, with one mean-value k-point and smooth cutoffs centred on 510 eV (HSE06 and HISS) and 570 eV (DD-r²SCAN and r²SCAN). Each charge's start came from a search of many sites, shapes and spins in r²SCAN and HSE06, on an earlier build. HSE06 relaxed those starts. To find two states that a downhill path joins, one charge's structure is then given the other charge and relaxed. Each method relaxed both states at those spins, and followed each along the line through the minima, with closed shells kept unpolarised. Lower electronic states were searched for at both minima's structures, and not at the other points. The points take a looser SCF tolerance than the default, which moved a test's energy by under 0.2 meV. Where the carrier leaves its orbital on the defect, the difference of the two curves is extended as a straight line. Levels have Kumagai and Oba's correction (Phys. Rev. B 89, 195205), and count from that method's own band edges. The ions beyond the cell are added, as a second vibration that a point charge displaces, to the relaxation energies, Huang–Rhys factors, light, barriers and cross-sections. Cross-sections follow Alkauskas, Yan and Van de Walle (Phys. Rev. B 90, 075202), on each method's anharmonic curves. All take HSE06's electron–phonon coupling with the bands within 26 meV of the edge, uncorrected for the cell's charge, and a point charge's Sommerfeld factor at HSE06's harmonic mean mass. That analysis is by our own code. There is no spin–orbit coupling, dispersion term, vibrational entropy or narrowing of the gap by vibrations.", "lab_check": {"result": "This kind missed most of the marks that were set before it was compared with measurements. Only its levels passed. The figures are HSE06's, mostly for Si, Ge and GaN, and no gate oxide or silicon nitride was checked.", "levels": "Passed in HSE06 and DD-r²SCAN, and missed in the other two. 55 of 57 were found, and missed by 0.13 eV on average (10% of the gap), and by up to 0.67. DD-r²SCAN's missed by 0.13, HISS's by 0.18 and r²SCAN's by 0.28. Differences within a host missed by 0.14 eV, which is 90% of their mean size, though those over 0.2 eV had the right sign in 93% of pairs. The only three in oxides (Ga₂O₃ and ZnO) were all about 0.4 eV too shallow (34 to 71% of their depth). HSE06's gaps of GaN and AlN are 8% too narrow, and the other hybrids' 5 to 16% too wide. Oxides' gaps may be further off.", "relaxation_energies": "Missed. 20 were too large by 0.17 eV on average (53% of the measured mean), as an offset and not a factor, and the other hybrids' were larger still. In GaN about 0.07 eV of that comes from how the measured ones are defined. Changes within a host were good to 28%, and those over 0.1 eV had the right sign in 96% of pairs. Ten phonon energies were 37% too low, largely as they leave out the ions beyond the cell.", "light": "Missed. All 16 energies were too low, by 0.45 eV on average (17%; DD-r²SCAN's missed by 12% and HISS's by 11%) and by up to 1.3 in ZnO, though changes over 0.2 eV within a host all had the right sign. Ten widths in GaN were within 11% on average, but their order was unreliable.", "cross_sections": "Missed badly. 30 of 44 got a value. The 16 that release under three times their relaxation energy were off by a median factor of 10, and by up to 10⁵. The other 14 were off by a median factor of about 6,000, and by up to 10¹⁰ or more, nearly all too low, as were all 7 at attractive centres.", "barriers": "Missed. The cross-sections' own had a value for only 11, which missed by 0.02 eV on average, or as much as their size. Of the 16 classical barriers on the curves, 8 were under 0.1 eV, and the rest were 0.12 to 2.3 eV. So a high barrier or a small cross-section here doesn't show that the real capture is slow."}, "known_error": "A random sample, of 69 levels of 25 defects, was repeated in HSE06 in a cell about twice as large, at one k-point. In gaps over 2 eV the levels moved by 0.3% of the gap on average, the relaxation energies by 1.5% of their mean and the barriers by 5% of theirs. In narrower gaps those were 1.3%, 7% and 27%, the last mostly in a few cases. Cross-sections typically moved under twofold, but at worst by over 10⁵ (in Ge). By the later, fuller set of those repeats, about one in nine distances between the minima, and one in seven Huang–Rhys factors, moved by 10% or more. Searching 26 crossings in all coordinates changed their barriers by about 20% of their mean, and lowered 5 by over 0.1 eV. In a small cell, VASP's HSE06 repeated 172 sums of the two relaxation energies to 0.3% of their mean in the wider gaps, and to 0.5% in the narrower. In one more it ended in another electronic state, and was 55% higher. A barrier that rests on an extended curve is rough. Searching 61 defects again, with three times the random moves, found a lower state at 7 of their 183 stable charges (4%).", "definitions": "Q is the mass-weighted distance along the straight line from the higher charge's minimum (x = 0) to the lower's (x = 1). A charge's relaxation energy is its energy at the other's structure above its own minimum. Its phonon energy is from the cell's curvature along Q about that minimum, and its Huang–Rhys factor counts the phonons in its relaxation. A barrier on the curves is the least classical energy at which the two states meet, with the carrier at its band's edge. Tunnelling or a crossing off the line can make a real activation energy far lower, and a repulsive centre's field adds to it. Marcus's is (released − λ)²/4λ, for the mean relaxation energy λ, where the two are within twofold. A capture is inverted if it releases more than the final charge's relaxation energy. Light's energies are vertical ones, between the level and that band's edge. They're given where they lie in the gap and both charges keep the carrier on the defect, and don't show that it glows. A width is at half height, for a Gaussian. It takes one vibration along the line for all those in the cell, and so is narrower than they would give wherever soft and stiff ones both take part. A cross-section is for direct capture by many phonons alone, into one final structure, and is the coefficient over √(3kT/m), with the density-of-states mass. It leaves out capture through excited or hydrogen-like states, other vibrations, Auger capture and light, so a real one can be far larger. The carrier is taken to be in its band, though many oxides trap holes by themselves. A host's atom between the sites, with an empty site beside it, has sometimes just swung aside by about 1 Å, with its bonds whole. A small v is a vacancy.", "notes_with_values_in_HSE06_unless_they_name_another_method": ["In this host HSE06 traps a hole with no defect, about 0.12 eV from its band's edge. So a defect binds one only by as much as its level is deeper than that.", "Some of these results are doubtful; see the notes after them."], "band_gap_eV": {"HSE06": 2.6, "DD-r²SCAN": 3.52, "HISS": 3.55, "r²SCAN": 1.67}, "level_above_valence_band_eV": {"HSE06": 1.19, "DD-r²SCAN": 1.76, "HISS": 1.74, "r²SCAN": 0.5}, "distance_between_the_minima_u½Å": {"HSE06": 5.05, "DD-r²SCAN": 4.94, "HISS": 4.87, "r²SCAN": 5.03}, "longest_move_of_an_atom_Å": {"HSE06": 0.59, "DD-r²SCAN": 0.56, "HISS": 0.53, "r²SCAN": 0.6}, "part_of_each_relaxation_energy_from_ions_beyond_the_cell_eV": 0.22, "states": [{"charge": 0, "net_spin_μB": 1, "structure_in_HSE06": "One F lies between the sites, with 3 In at 2.11 to 2.62 Å and 4 O at 2.34 to 2.72 Å. One Ga lies on a 6-fold site of In, with 6 O at 1.93 to 2.12 Å. Those two atoms are 3.82 Å apart. Of the host's other atoms, these have drawn apart: In–O from 2.21 to 3.14 Å.", "relaxation_is_a_rough_one_from_an_extended_curve_in": "HSE06 and r²SCAN", "relaxation_energy_eV": {"HSE06": 1.23, "DD-r²SCAN": 1.37, "HISS": 1.55, "r²SCAN": 0.83}, "phonon_energy_meV": {"HSE06": 22, "DD-r²SCAN": 23, "HISS": 24, "r²SCAN": 20}, "Huang_Rhys_factor": {"HSE06": 49.0, "DD-r²SCAN": 52.0, "HISS": 58.0, "r²SCAN": 34.0}}, {"charge": -1, "net_spin_μB": 0, "structure_in_HSE06": "One F lies between the sites, with 4 In at 2.19 to 2.58 Å and 6 O at 2.44 to 2.63 Å. One Ga lies on a 6-fold site of In, with 6 O at 1.91 to 2.09 Å. Those two atoms are 4.13 Å apart.", "relaxation_energy_eV": {"HSE06": 1.65, "DD-r²SCAN": 1.7, "HISS": 1.75, "r²SCAN": 1.48}, "phonon_energy_meV": {"HSE06": 27, "DD-r²SCAN": 27, "HISS": 27, "r²SCAN": 26}, "Huang_Rhys_factor": {"HSE06": 57.0, "DD-r²SCAN": 58.0, "HISS": 60.0, "r²SCAN": 51.0}}], "electron_capture": {"reaction": "Ga_In–F_i(0) + e⁻ → Ga_In–F_i(-1)", "centre": "neutral", "energy_released_eV": {"HSE06": 1.41, "DD-r²SCAN": 1.76, "HISS": 1.81, "r²SCAN": 1.17}, "barrier_on_the_curves_eV": {"HSE06": 0.01, "DD-r²SCAN": 0.0, "HISS": 0.0, "r²SCAN": 0.02}, "Marcus's_barrier_eV": {"HSE06": 0.0, "DD-r²SCAN": 0.01, "HISS": 0.0, "r²SCAN": 0.0}, "emitted_light_eV": {"DD-r²SCAN": 0.05, "HISS": 0.06}, "absorbed_light_that_frees_the_carrier_eV": {"DD-r²SCAN": 3.13, "HISS": 3.37}, "no_cross_section": "No usable electron–phonon coupling was obtained."}, "hole_capture": {"reaction": "Ga_In–F_i(-1) + h⁺ → Ga_In–F_i(0)", "centre": "attractive", "energy_released_eV": {"HSE06": 1.19, "DD-r²SCAN": 1.76, "HISS": 1.74, "r²SCAN": 0.5}, "barrier_rests_on_an_extended_curve_in": "HSE06, DD-r²SCAN, HISS and r²SCAN", "barrier_on_the_curves_eV": {"HSE06": 0.0, "DD-r²SCAN": 0.02, "HISS": 0.0, "r²SCAN": 0.05}, "Marcus's_barrier_eV": {"HSE06": 0.01, "DD-r²SCAN": 0.01, "HISS": 0.0, "r²SCAN": 0.09}, "emitted_light_eV": {"DD-r²SCAN": 0.39, "HISS": 0.18}, "absorbed_light_that_frees_the_carrier_eV": {"DD-r²SCAN": 3.46, "HISS": 3.48}, "doubts_on_the_cross_section": "A value over 8.5e-15 cm² passes what s-wave scattering allows at 300 K, so it only shows that the capture is very fast.", "direct_multiphonon_cross_section_at_300_K_cm²": {"HSE06": 2.5e-13, "DD-r²SCAN": 1.1e-13, "HISS": 1.8e-13, "r²SCAN": 5e-14}, "its_range_among_the_hybrids_in_decades": 0.4, "in_HSE06": {"coupling_eV_per_u½Å": 0.0064, "coupling_taken_at": "Ga_In–F_i(0)", "Sommerfeld_factor_at_300_K": 33.0, "coefficient_at_300_K_cm³_per_s": 1.3e-06, "cross_section_cm²": {"150 K": 6e-13, "450 K": 1.5e-13}, "its_activation_energy_near_300_K_eV": -0.03}}, "agreement_between_methods": {"the_level_lies": {"in the gap's lower half": "HSE06, HISS and r²SCAN", "in the gap's upper half": "DD-r²SCAN"}, "the_lower_barrier_on_the_curves_is": {"neither, within 0.05 eV or both too high": "HSE06, DD-r²SCAN, HISS and r²SCAN"}, "the_electron's_capture_is": {"not inverted": "HSE06 and r²SCAN", "inverted": "DD-r²SCAN and HISS"}, "the_hole's_capture_is": {"not inverted": "HSE06 and r²SCAN", "inverted": "DD-r²SCAN and HISS"}, "range_of_λ_among_the_hybrids_as_percent_of_its_mean": 14}, "atoms_in_HSE06": {"orbital_that_takes_the_carrier": "By Löwdin's projections at x = 0.4 and one k-point, which can make like atoms differ, it has 74% on O2 (mostly p) and 8% on O6 (mostly p), and 1% on the half of the atoms that is furthest from the defect.", "bonds_and_near_distances_that_change_most_Å_from_0_to_-1": ["In1–O2 3.144 → 2.382", "In3–F1 2.619 → 2.243", "In4–O2 2.320 → 2.165", "O10–In1 2.141 → 2.272", "O8–In2 2.271 → 2.386", "O1–Ga1 1.933 → 2.022"], "columns": "atom | place at x = 0, in Å from the defect's middle | move to x = 1, in Å | moments at x = 0 and 1, in μB | Bader charges likewise", "nearest_atoms": ["F1 | 0.81 1.51 -0.85 | -0.07 0.58 0.07 | 0.05 0.00 | -0.79 -0.81", "Ga1 | -0.81 -1.51 0.85 | 0.01 0.07 -0.11 | 0.01 0.00 | 2.02 2.01", "O1 | -1.66 -2.77 2.04 | 0.01 0.03 -0.02 | 0.00 0.00 | -1.32 -1.32", "O2 | -0.47 -0.45 -0.74 | 0.44 0.19 0.19 | 0.80 0.00 | -0.79 -1.31", "O3 | 0.55 -0.50 1.96 | -0.03 -0.02 0.11 | 0.01 0.00 | -1.32 -1.32", "O4 | 0.57 -2.72 -0.11 | -0.01 -0.05 -0.01 | 0.00 0.00 | -1.32 -1.32", "O5 | -2.13 -0.13 1.67 | -0.01 0.02 -0.03 | 0.00 0.00 | -1.32 -1.32", "In1 | 1.90 0.88 0.84 | -0.19 -0.09 -0.15 | 0.00 0.00 | 2.00 2.02", "O6 | -2.09 -2.33 -0.62 | -0.01 0.00 0.02 | 0.10 0.00 | -1.27 -1.32", "In2 | -0.82 1.20 -2.22 | 0.07 -0.06 0.13 | 0.01 0.00 | 2.03 2.02", "O7 | 3.06 2.36 -0.14 | 0.02 -0.06 0.03 | 0.00 0.00 | -1.30 -1.30", "O8 | 0.56 2.80 -3.05 | 0.04 0.02 -0.06 | 0.00 0.00 | -1.30 -1.30", "In3 | 2.08 3.61 -1.76 | -0.01 0.01 0.01 | 0.00 0.00 | 2.00 2.01", "O9 | -1.79 2.27 -0.63 | -0.05 -0.01 0.02 | 0.00 0.00 | -1.30 -1.30", "In4 | 1.37 -1.43 -1.76 | -0.02 -0.01 0.02 | 0.01 0.00 | 1.97 1.96", "O10 | 3.36 -0.01 2.13 | -0.05 0.01 -0.03 | 0.00 0.00 | -1.31 -1.31", "O11 | 0.57 -5.49 -0.68 | 0.00 -0.02 -0.01 | 0.00 0.00 | -1.32 -1.32"]}, "curves_in_HSE06": {"columns": "x | Q in u½Å | the cell's energy in eV above its own minimum, of Ga_In–F_i(0) | of Ga_In–F_i(-1). Brackets mark a point that the curve leaves out, as one charge's electrons are changing their state there or before it, and a dash one that wasn't obtained.", "points": ["-1.18 | -5.96 | 2.605 | –", "-0.89 | -4.47 | 1.413 | (4.408)", "-0.60 | -3.03 | 0.620 | 3.331", "-0.32 | -1.60 | 0.163 | 2.358", "0.00 | 0.00 | 0.000 | 1.426", "0.20 | 1.01 | 0.058 | 0.953", "0.40 | 2.02 | 0.217 | 0.567", "0.60 | 3.03 | 0.451 | 0.272", "0.80 | 4.04 | 0.705 | 0.075", "1.00 | 5.05 | (0.912) | 0.000", "1.28 | 6.48 | (1.134) | 0.204", "1.47 | 7.41 | – | 0.659", "1.64 | 8.27 | – | 1.473", "1.79 | 9.04 | – | 2.686"]}, "host_crystal": {"primitive_cell_Å": ["5.0785 5.0785 5.0785", "5.0785 -5.0785 -5.0785", "-5.0785 5.0785 -5.0785"], "supercell_matrix": [[-1, 1, 0], [-1, -1, -2], [-1, -2, -1]], "nearest_image_Å": 14.4, "means_over_directions_in_r²SCAN": {"optical_permittivity": 4.31, "static_permittivity": 10.5, "mean_longitudinal_optical_phonon_meV": 70}, "masses_of_one_band_and_valley_in_HSE06": {"electron": {"density_of_states": 0.22, "harmonic_mean": 0.22}, "hole": {"density_of_states": 5.0, "harmonic_mean": 4.4}}}, "notes_on_the_results": {"notes_with_values_in_HSE06_unless_they_name_another_method": ["In DD-r²SCAN and HISS the carrier changes its orbital on the defect between the minima. The curves keep to one orbital, so barriers beyond that change are less sure."]}, "run_times": ["HSE06 relaxation and search for lower electronic states in our DFT code, 3 runs (161 atoms): 22 to 35 s each on one H100.", "HSE06 in our DFT code: both charges' relaxations, the points of both curves, and the searches for lower electronic states (161 atoms): 259 s on one H100.", "HSE06 relaxation of the perfect supercell, and band edges in the primitive cell, in our DFT code (160 atoms): 18 s on one H200.", "HSE06 electron–phonon couplings with the band edges in our DFT code (161 atoms): 259 s on one H100.", "DD-r²SCAN in our DFT code: both charges' relaxations, the points of both curves, and the searches for lower electronic states (161 atoms): 376 s on one H100.", "DD-r²SCAN relaxation of the perfect supercell, and band edges in the primitive cell, in our DFT code (160 atoms): 16 s on one H100.", "HISS in our DFT code: both charges' relaxations, the points of both curves, and the searches for lower electronic states (161 atoms): 402 s on one H100.", "HISS relaxation of the perfect supercell, and band edges in the primitive cell, in our DFT code (160 atoms): 38 s on one H200.", "r²SCAN in our DFT code: both charges' relaxations, the points of both curves, and the searches for lower electronic states (161 atoms): 1,250 s on 32 vCPUs (Intel Xeon 6975P-C).", "r²SCAN relaxation of the perfect supercell, and band edges in the primitive cell, in our DFT code (160 atoms): 84 s on 32 vCPUs (Intel Xeon)."]}